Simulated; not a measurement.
{"formula": "BaMnPuO6", "space_group": "P-31c", "property": "orbital make-up of the electronic states", "method": {"name": "r²SCAN+U (U = 1.7 eV on Mn and 1 eV on Pu), with Löwdin's projections of the states", "program": "dft", "known_error": "We haven't tested it with a U on an f shell, and without a U another choice of orbitals often changes a share by 10 to 60% of itself, and typically moves a centre by 0.1 eV, or by 0.3 for an early metal's d and 0.7 for a metal's p."}, "notes": ["The DFT code projects the states on free atoms' orbitals, made orthogonal by Löwdin's method, and our own script averages over energy, so counts and shares are approximate.", "A shell's centre is the mean energy of the middle 80% of its filled states, over all its element's atoms, and its marks are the means around their 10% and 90% points. Its count includes its share of the bonds, so a formally empty shell has one too.", "What a shell has below the lowest energy that is counted, as in the 2s bands of N, O and F, is left out, so its count can be short.", "Energies are from the valence-band top, and states are counted down to −12 eV, or −17 for Ba 5p. A shell may have gaps between its marks, so its centre is a mean and needn't be a level. Weight in a distant band can pull a mark far out, and the centre too.", "The U lowers the filled states of the shell that it acts on and raises the empty ones, so these figures depend on its size.", "In reality the 5f states of Pu are much changed by spin–orbit coupling and by correlation, which are left out, so their figures are only a rough guide.", "The shares of the highest filled and the lowest empty state are means over any states that are degenerate with them. Those within 0.3 eV can differ, since a flatter band nearby can outweigh that state.", "The rest of the states lies in shells that aren't named, such as most elements' outer s, or in no orbital, as between the atoms. Most metals' empty p shells aren't projected on, so their neighbours' counts and shares take in part of that weight.", "The empty d shell of Ba is projected on for the shares, and not for the counts.", "The d shells of Ba and Pu are wide enough to take in part of the neighbours' states, so their weight in the filled states can be too high.", "These states are calculated without spin–orbit coupling, which would split Ba 5p.", "The remaining notes are on the crystal's structure and ground state.", "In our tests on oxides, the gap in r²SCAN with a U missed measured ones by 0.5 eV on average, and was about as often too wide as too narrow.", "r²SCAN+U can choose the wrong magnetic order, or give one to a crystal that really has none."], "caution": "The crystal's structure or ground state is in some doubt; see the notes after the results.", "values": {"filled_shells": {"Ba 5p": {"electrons_per_atom": 5.9, "centre_eV": -10.69, "lower_mark_eV": -10.8, "upper_mark_eV": -9.7}, "Mn 3d": {"electrons_per_atom": 4.8, "centre_eV": -4.02, "lower_mark_eV": -5.3, "upper_mark_eV": -1.3}, "Pu 6d": {"electrons_per_atom": 1.5, "centre_eV": -3.73, "lower_mark_eV": -5.2, "upper_mark_eV": -1.8}, "Pu 5f": {"electrons_per_atom": 4.7, "centre_eV": -1.89, "lower_mark_eV": -3.7, "upper_mark_eV": -0.3}, "O 2p": {"electrons_per_atom": 4.7, "centre_eV": -2.66, "lower_mark_eV": -4.6, "upper_mark_eV": -0.9}}, "shares_within_0.3_eV_of_the_valence_band_top_percent": {"Pu 5f": 49, "O 2p": 44, "Mn 3d": 3, "Ba 5d": 1, "the rest": 3}, "shares_within_0.3_eV_of_the_conduction_band_bottom_percent": {"Pu 5f": 75, "O 2p": 18, "Mn 3d": 4, "Ba 5d": 1, "the rest": 3}, "shares_of_the_highest_filled_state_percent": {"Pu 5f": 51, "O 2p": 44, "Mn 3d": 1, "the rest": 3}, "shares_of_the_lowest_empty_state_percent": {"Pu 5f": 68, "O 2p": 17, "Mn 3d": 11, "the rest": 2}, "other_spins_edge_below_the_valence_band_top_eV": 0.48, "other_spins_edge_above_the_conduction_band_bottom_eV": 0.83, "top_and_bottom_have_opposite_spins": false}, "structure": {"cell": {"a": 5.306, "c": 11.512}, "sites": [["Ba", "2b", 0, 0, 0], ["Mn", "2c", "1/3", "2/3", 0.25], ["Pu", "2d", "2/3", "1/3", 0.25], ["O", "12i", 0.0212, 0.3872, 0.1559]], "relaxed_in": "r²SCAN+U (U = 1.7 eV on Mn and 1 eV on Pu)", "starting_structure": "a calculated one from the Alexandria database"}, "ground_state": {"method": "r²SCAN+U", "program": "dft", "energy_above_hull_meV_per_atom": 78, "magnetic_order": "ferromagnetic", "kind_of_order_is_decided_in_this_method": false}, "notes_on_the_results": {"notes": ["The highest energy at which Ba 5p holds most of the states is −10.50 eV, and the next band begins 4.85 eV above that.", "The remaining notes are on the crystal's structure and ground state.", "The ground state's moments on plutonium are the spins alone, without the orbital moments that spin–orbit coupling brings. The real moments on plutonium, and their order, may be quite different, or they may vanish.", "The magnetic order is undecided, since the lowest states are too close to rank with confidence.", "An order of the f orbitals strains the crystal by up to 0.3% and shifts atoms by up to 0.05 Å, which is averaged out in the structure that is given.", "The electrons with a U may settle in several states, and this is the lowest that a search found in this cell."]}, "run_times": {"this_property": ["r²SCAN+U single point with density of states, 2 runs (18 atoms, 108 k-points, 720-point k-mesh for the density of states, spin-polarised): 2.0 to 2.4 min each on 16 vCPUs (Intel Xeon).", "Of these, the runs added for the analysis of the shells (methods run: r²SCAN+U) used 33 vCPU-minutes.", "Of these, the runs added for the analysis of the band edges (methods run: r²SCAN+U) used 38 vCPU-minutes.", "A calculation may also rest on runs that weren't added for it."]}}